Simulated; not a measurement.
{"formula": "Sr3In3Ga", "space_group": "C2/m", "property": "orbital make-up of the electronic states", "method": {"name": "r²SCAN, with Löwdin's projections of the states", "program": "our DFT code", "known_error": "In our tests on 61 crystals, our DFT code and VASP agreed within 0.05 eV on a centre and 1 point on a share nine times in ten, but another choice of orbitals often changes a share by 10 to 60% of itself, and typically moves a centre by 0.1 eV, or by 0.3 for an early metal's d and 0.7 for a metal's p."}, "notes": ["Our DFT code projects the states on free atoms' orbitals, made orthogonal by Löwdin's method, and our own script averages over energy, so counts and shares are approximate.", "A shell's centre is the mean energy of the middle 80% of its filled states, over all its element's atoms, and its marks are the means around their 10% and 90% points. Its count includes its share of the bonds, so a formally empty shell has one too.", "Energies are from the Fermi level, and states are counted down to −17 eV. A shell may have gaps between its marks, so its centre is a mean and needn't be a level. Weight in a distant band can pull a mark far out, and the centre too.", "Densities of states are of both spins, and are converged to about 5%, except beside narrow peaks and in dips. Those at the Fermi level are averaged over about 0.1 eV, so beside a steep edge they take in its tail.", "The rest of the states lies in shells that aren't named, such as most elements' outer s, or in no orbital, as between the atoms. Most metals' empty p shells aren't projected on, so their neighbours' counts and shares take in part of that weight.", "The empty d shell of Sr is projected on for the shares, and not for the counts.", "The d shell of Sr is wide enough to take in part of the neighbours' states, so its weight at the Fermi level can be too high.", "These states are calculated without spin–orbit coupling, which would split In 5p."], "structure": {"cell": {"a": 12.361, "b": 4.585, "c": 16.688, "beta": 108.5}, "sites": [["Sr", "4i", 0.019, 0, 0.3868], ["Sr", "4i", 0.1104, 0, 0.9215], ["Sr", "4i", 0.2411, 0, 0.2365], ["In", "4i", 0.335, 0, 0.4626], ["In", "4i", 0.3934, 0, 0.9217], ["In", "4i", 0.4717, 0, 0.7652], ["Ga", "4i", 0.2784, 0, 0.6171]], "relaxed_in": "r²SCAN", "starting_structure": "a calculated one from the Alexandria database"}, "values": {"filled_shells": {"In 5s": {"electrons_per_atom": 1.4, "centre_eV": -5.2, "lower_mark_eV": -7.3, "upper_mark_eV": -2.3}, "In 5p": {"electrons_per_atom": 2.6, "centre_eV": -1.57, "lower_mark_eV": -5.2, "upper_mark_eV": -0.3}, "Ga 4s": {"electrons_per_atom": 1.2, "centre_eV": -6.22, "lower_mark_eV": -8.4, "upper_mark_eV": -2.8}, "Ga 4p": {"electrons_per_atom": 2.6, "centre_eV": -2.33, "lower_mark_eV": -5.9, "upper_mark_eV": -0.5}}, "states_at_the_fermi_level_per_eV_per_atom": 0.39, "mean_states_per_eV_per_atom_in_ranges_from_the_fermi_level": {"−1.5 to 0 eV": 0.65, "−0.3 to 0 eV": 0.58, "0 to 0.3 eV": 0.31, "0 to 1.5 eV": 0.55}, "shares_at_the_fermi_level_percent": {"In 5p": 48, "Sr 4d": 36, "Ga 4p": 10, "In 5s": 2, "the rest": 4}, "states_at_the_fermi_level_per_eV_per_atom_of_its_element": {"Sr 4d": 0.32, "In 5s": 0.022, "In 5p": 0.43, "Ga 4s": 0.009, "Ga 4p": 0.26}}, "ground_state": {"method": "r²SCAN", "program": "our DFT code", "energy_above_hull_meV_per_atom": 29, "magnetic_order": "none"}, "notes_on_the_results": {"notes": ["Within 1.5 eV of the Fermi level the density of states, per eV and atom and averaged over about 0.1 eV, is highest (0.82) at −0.70 eV. It stays above half of that from −1.78 to −0.03 eV, which reaches beyond those 1.5 eV. Within 1.5 eV of the Fermi level it is lowest (0.29) at +0.20 eV."]}, "run_times": {"this_property": ["Our DFT code, r²SCAN single point with density of states, 2 runs (14 atoms, 9×9×9 k-mesh, 16×16×16 k-mesh for the density of states): 5.2 min each on 16 vCPUs (AMD EPYC).", "Of these, the runs added for the analysis of the shells (methods run: r²SCAN) used 83 vCPU-minutes.", "Of these, the runs added for the analysis of the Fermi level (methods run: r²SCAN) used 82 vCPU-minutes.", "A calculation may also rest on runs that weren't added for it."]}}